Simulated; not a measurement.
{"formula": "C6H8FeKN3O10", "space_group": "P2/c", "property": "electric field gradients and quadrupole couplings", "method": {"name": "r²SCAN+U+rVV10 (U = 2.5 eV on Fe)", "program": "dft", "known_error": "In our tests on 74 crystals, none a known magnet or with a U, 83 quadrupole couplings lay typically 10% from the measured ones, but small ones can be far off, and in four salts with nearly degenerate d orbitals Fe's Mössbauer splittings were mostly 1.6 to 3 times too large."}, "notes": ["The gradients are for atoms at rest. Vzz is the tensor's principal value of largest size. A coupling is the size of eQVzz/h, for the isotope's tabulated quadrupole moment Q (Stone, IAEA, INDC(NDS)-0833, 2021). A site's number counts its element's sites in the structure's order.", "The gradients are those of the magnetic state, whose order, uneven filling of the orbitals or slight distortion can give a site a gradient or an asymmetry that the structure's symmetry forbids. Where it makes a site's atoms differ, the largest is given. An NQR line leaves out the hyperfine field of that order, which would split it.", "Our tests had no ²H, and no ¹⁴N in a molecule. Where water or a CH₃, NH₃ or NH₄ group turns, a measured coupling is an average, and can be far smaller.", "The remaining notes are on the crystal's structure and ground state.", "In our tests on oxides, the gap in r²SCAN with a U missed measured ones by 0.5 eV on average, and was about as often too wide as too narrow.", "r²SCAN+U+rVV10 can choose the wrong magnetic order, or give one to a crystal that really has none."], "caution": "Some of these results are doubtful; see the notes after them.", "values": {"sites": {"K": {"Vzz_1e21_V_per_m2": 1.15, "asymmetry": 0.13, "isotope": "39K", "quadrupole_coupling_size_MHz": 1.67, "highest_NQR_line_MHz": 0.838}, "Fe": {"Vzz_1e21_V_per_m2": 22.6, "asymmetry": 0.11}, "C1": {"Vzz_1e21_V_per_m2": 3.29, "asymmetry": 0.1}, "C2": {"Vzz_1e21_V_per_m2": 3.29, "asymmetry": 0.61}, "C3": {"Vzz_1e21_V_per_m2": 3.32, "asymmetry": 0.22}, "C4": {"Vzz_1e21_V_per_m2": 3.42, "asymmetry": 0.65}, "O1": {"Vzz_1e21_V_per_m2": -12.9, "asymmetry": 0.87, "isotope": "17O", "quadrupole_coupling_size_MHz": 7.98, "highest_NQR_line_MHz": 2.16}, "O2": {"Vzz_1e21_V_per_m2": -14.3, "asymmetry": 0.26, "isotope": "17O", "quadrupole_coupling_size_MHz": 8.87, "highest_NQR_line_MHz": 2.63}, "O3": {"Vzz_1e21_V_per_m2": -11.4, "asymmetry": 0.85, "isotope": "17O", "quadrupole_coupling_size_MHz": 7.04, "highest_NQR_line_MHz": 1.91}, "O4": {"Vzz_1e21_V_per_m2": -10.9, "asymmetry": 0.81, "isotope": "17O", "quadrupole_coupling_size_MHz": 6.76, "highest_NQR_line_MHz": 1.84}, "O5": {"Vzz_1e21_V_per_m2": -11.5, "asymmetry": 0.54, "isotope": "17O", "quadrupole_coupling_size_MHz": 7.11, "highest_NQR_line_MHz": 2.03}, "N1": {"Vzz_1e21_V_per_m2": -7.27, "asymmetry": 0.26, "Vzz_axis": "along b", "isotope": "14N", "quadrupole_coupling_size_MHz": 3.59, "highest_NQR_line_MHz": 2.93}, "N2": {"Vzz_1e21_V_per_m2": -9.31, "asymmetry": 0.32, "Vzz_axis": "at 57° to its shortest bond (to C)", "isotope": "14N", "quadrupole_coupling_size_MHz": 4.6, "highest_NQR_line_MHz": 3.82}, "H1": {"Vzz_1e21_V_per_m2": 3.57, "asymmetry": 0.1, "isotope": "2H", "quadrupole_coupling_size_MHz": 0.247, "highest_NQR_line_MHz": 0.192}, "H2": {"Vzz_1e21_V_per_m2": 3.74, "asymmetry": 0.09, "isotope": "2H", "quadrupole_coupling_size_MHz": 0.258, "highest_NQR_line_MHz": 0.2}, "H3": {"Vzz_1e21_V_per_m2": 2.58, "asymmetry": 0.15, "isotope": "2H", "quadrupole_coupling_size_MHz": 0.179, "highest_NQR_line_MHz": 0.141}, "H4": {"Vzz_1e21_V_per_m2": 3.33, "asymmetry": 0.13, "isotope": "2H", "quadrupole_coupling_size_MHz": 0.23, "highest_NQR_line_MHz": 0.18}}}, "structure": {"cell": {"a": 6.964, "b": 8.782, "c": 10.101, "beta": 106.57}, "sites": [["K", "2e", 0, 0.06, 0.25], ["Fe", "2f", 0.5, 0.929, 0.25], ["C", "2f", 0.5, 0.2176, 0.25], ["C", "2f", 0.5, 0.3892, 0.25], ["C", "4g", 0.2844, 0.2952, 0.8973], ["C", "4g", 0.3972, 0.39, 0.8189], ["O", "4g", 0.1123, 0.288, 0.4363], ["O", "4g", 0.1982, 0.3631, 0.971], ["O", "4g", 0.2459, 0.0461, 0.5782], ["O", "4g", 0.2941, 0.1526, 0.8776], ["O", "4g", 0.4007, 0.149, 0.3178], ["N", "2f", 0.5, 0.6905, 0.25], ["N", "4g", 0.3911, 0.4598, 0.3212], ["H", "4g", 0.007, 0.3359, 0.468], ["H", "4g", 0.1963, 0.3646, 0.4107], ["H", "4g", 0.2053, 0.1426, 0.525], ["H", "4g", 0.2686, 0.03, 0.013]], "relaxed_in": "r²SCAN+U+rVV10 (U = 2.5 eV on Fe)", "starting_structure": "a measured one from the Crystallography Open Database"}, "ground_state": {"method": "r²SCAN+U+rVV10", "program": "dft", "energy_above_hull_meV_per_atom": 115, "magnetic_order": "antiferromagnetic"}, "notes_on_the_results": {"notes": ["By Löwdin's projections, N1's p orbital along the axis of Vzz holds 1.57 electrons, and the two across it 1.20 each on average; N2's p orbital along the axis of Vzz holds 1.59 electrons, and the two across it 1.14 each on average. These counts move charge from anions to cations, so they compare only between sites with like neighbours, and to about 0.03 electron. In our tests such counts followed large changes of a gradient, but not always those of about 10%.", "Where the asymmetry is near 1, Vzz's sign and axis say little.", "The remaining notes are on the crystal's structure and ground state.", "The electrons with a U may settle in several states, and this is the lowest that a search found in this cell."]}, "run_times": {"this_property": ["r²SCAN+U+rVV10 single point with electric field gradients (116 atoms, 36 k-points, spin-polarised): 5.0 min on 16 vCPUs (AMD EPYC).", "r²SCAN+U+rVV10 single point (116 atoms, 36 k-points, spin-polarised): 5.4 min on 16 vCPUs (AMD EPYC).", "Together these used 2.8 vCPU-hours."]}}